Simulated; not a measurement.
{"formula": "AgBO2", "space_group": "I-42d", "property": "Seebeck coefficient against doping and temperature", "of": {"carriers": "electrons"}, "method": {"name": "Boltzmann equation at a constant relaxation time, on HSE06's bands with spin–orbit coupling, as our own script fitted them to its levels and r²SCAN's", "program": "The DFT code and BoltzTraP2 26.3.1", "known_error": "In our only tests with gaps over 1 eV in r²SCAN, on three oxides and TiCoSb, whose gaps reach 2.2 eV, it fell short of all 14 measured coefficients, typically by a third."}, "notes": ["BoltzTraP2 interpolated the bands from 171 k-points that symmetry leaves distinct, and misses further points near the edges by about 2 meV.", "Each mass is that of one parabolic band with as many electrons and the same conductivity or Seebeck coefficient.", "The values without an axis are for grains of all orientations side by side.", "While one sign of carrier conducts, the coefficient depends on how the relaxation time changes with energy, and not on its length. The second set of values has scattering in proportion to the density of states, which in doped crystals missed measurements by more, nearly always falling short, and sometimes had the wrong sign.", "The highest power factor is sought among the dopings of 10¹⁷ to 10²¹ per cm³ that give the coefficient the carriers' own sign, and leave the Fermi level within 0.5 eV of the gap.", "Doping only moves the Fermi level in the static crystal's bands, which is crude at 10²¹ per cm³. Phonon drag and polarons are left out, and whether the crystal can be so doped or so heated isn't calculated.", "The remaining notes are on the crystal's structure and ground state.", "r²SCAN puts Cu's and Ag's filled d levels too high, so such a compound's gap is typically 0.8 to 1.5 eV too narrow, and can close."], "caution": "Some of these results are doubtful; see the notes after them.", "structure": {"cell": {"a": 4.671, "c": 6.761}, "sites": [["Ag", "4a", 0, 0, 0], ["B", "4b", 0, 0, 0.5], ["O", "8d", 0.4108, 0.25, 0.125]], "relaxed_in": "r²SCAN", "starting_structure": "a guess, made by putting other elements into a known structure and scaling its cell"}, "values": {"net_doping_per_cm3": [1e+18, 1e+19, 1e+20, 1e+21], "seebeck_coefficient_microvolt_per_K": {"300 K": [-401, -210, -66, null], "600 K": [-490, -295, -122, null], "900 K": [-544, -347, -164, null]}, "seebeck_coefficient_with_scattering_by_density_of_states_microvolt_per_K": {"300 K": [-351, -168, -43, null], "600 K": [-442, -249, -86, null], "900 K": [-494, -298, -121, null]}, "seebeck_coefficient_by_axis_microvolt_per_K": {"a": {"300 K": [-401, -210, -66, null], "600 K": [-490, -294, -121, null], "900 K": [-543, -346, -163, null]}, "c": {"300 K": [-401, -211, -67, null], "600 K": [-491, -296, -123, null], "900 K": [-545, -349, -165, null]}}, "conductivity_over_relaxation_time_1e18_per_ohm_m_s": {"300 K": [0.057, 0.57, 5.5, null], "600 K": [0.056, 0.56, 5.4, null], "900 K": [0.055, 0.55, 5.3, null]}, "conductivity_over_relaxation_time_by_axis_1e18_per_ohm_m_s": {"a": {"300 K": [0.061, 0.6, 5.8, null], "600 K": [0.059, 0.59, 5.7, null], "900 K": [0.058, 0.57, 5.6, null]}, "c": {"300 K": [0.051, 0.51, 5.0, null], "600 K": [0.05, 0.5, 4.9, null], "900 K": [0.049, 0.49, 4.8, null]}}, "fermi_level_above_the_conduction_band_bottom_eV": {"300 K": [-0.05, 0.02, 0.16, null], "600 K": [-0.16, -0.04, 0.14, null], "900 K": [-0.29, -0.11, 0.12, null]}, "conductivity_mass_in_electron_masses": {"300 K": [0.49, 0.49, 0.51, null], "600 K": [0.5, 0.5, 0.52, null], "900 K": [0.51, 0.52, 0.53, null]}, "seebeck_mass_in_electron_masses": {"300 K": [0.49, 0.49, 0.49, null], "600 K": [0.49, 0.49, 0.49, null], "900 K": [0.49, 0.49, 0.5, null]}, "highest_power_factor_over_relaxation_time_1e10_W_per_m_K2_s": {"300 K": 2.9, "600 K": 8.1, "900 K": 15}, "doping_at_that_power_factor_per_cm3": {"300 K": 3e+19, "600 K": 9e+19, "900 K": 2e+20}, "seebeck_coefficient_at_that_power_factor_microvolt_per_K": {"300 K": -132, "600 K": -131, "900 K": -132}, "gap_of_these_bands_eV": 2.81}, "ground_state": {"method": "r²SCAN", "program": "dft", "energy_above_hull_meV_per_atom": 133, "magnetic_order": "none"}, "notes_on_the_results": {"notes": ["The bands are r²SCAN's, corrected by a fit to HSE06's own levels at 58 k-points. Near the edges the fit misses a point that is left out of it by about 3 meV, on average.", "The bands have a gap of 2.81 eV, against a gap of 1.66 eV in r²SCAN with spin–orbit coupling.", "Within 0.3 eV of their bottom, the conduction bands have minima at Γ (one valley).", "A null Seebeck coefficient at one doping is where the Fermi level would lie over 0.5 eV beyond the gap, which wasn't calculated.", "The remaining notes are on the crystal's structure and ground state.", "The crystal's relaxation moved far from the starting structure.", "Another structure of this formula, one from the Materials Project in space group Pbcn, lies 133 meV per atom below the crystal."]}, "run_times": {"this_property": ["r²SCAN+SOC single point with band energies, 2 runs (8 atoms, 5×5×5 k-mesh): 8 s (bands at 59 k-points) and 11 s (bands at 125 k-points) on 16 vCPUs (AMD EPYC).", "r²SCAN+SOC single point with band energies, 3 runs (8 atoms, 5×5×5 k-mesh): from 9 s (bands at 12 k-points) to 13 s (bands at 13 k-points) on 4 vCPUs, summing to 33 s.", "Gaussian-process model of a hybrid's correction to the bands, 3 runs: 1 to 2 s each on 4 vCPUs (Intel Xeon), summing to 5 s.", "HSE06+SOC single point with band energies, 2 runs (8 atoms, 75 k-points, light settings): 48 s (bands at 26 k-points) and 69 s (bands at 20 k-points) on 16 vCPUs (AMD EPYC).", "BoltzTraP2, band interpolation and Boltzmann transport (8 atoms, 12 bands, 171 irreducible k-points): 12 s on 4 vCPUs (Intel Xeon).", "BoltzTraP2, band interpolation and search for valleys (8 atoms, 12 bands, 171 irreducible k-points): 4 s on 4 vCPUs (Intel Xeon).", "Together these used 40 vCPU-minutes."]}}